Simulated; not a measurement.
{"formula": "MgFeInO4", "space_group": "Imma", "property": "electric field gradients and quadrupole couplings", "method": {"name": "r²SCAN+U (U = 2.5 eV on Fe)", "program": "dft", "known_error": "In our tests on 74 crystals, none a known magnet or with a U, 83 quadrupole couplings lay typically 10% from the measured ones, but small ones can be far off, and in four salts with nearly degenerate d orbitals Fe's Mössbauer splittings were mostly 1.6 to 3 times too large."}, "notes": ["The gradients are for atoms at rest. Vzz is the tensor's principal value of largest size. A coupling is the size of eQVzz/h, for the isotope's tabulated quadrupole moment Q (Stone, IAEA, INDC(NDS)-0833, 2021). A site's number counts its element's sites in the structure's order.", "Spin–orbit coupling is left out, which can move the gradients at and beside In. In our tests it moved some heavy elements' by next to nothing, and Bi's in Bi₂Se₃ by over half.", "The gradients are those of the magnetic state, whose order, uneven filling of the orbitals or slight distortion can give a site a gradient or an asymmetry that the structure's symmetry forbids. Where it makes a site's atoms differ, the largest is given. An NQR line leaves out the hyperfine field of that order, which would split it.", "The remaining notes are on the crystal's structure and ground state.", "In our tests on oxides, the gap in r²SCAN with a U missed measured ones by 0.5 eV on average, and was about as often too wide as too narrow.", "r²SCAN+U can choose the wrong magnetic order, or give one to a crystal that really has none."], "caution": "Some of these results are doubtful; see the notes after them.", "structure": {"cell": {"a": 6.074, "b": 6.185, "c": 8.61}, "sites": [["Mg", "4c", 0.25, 0.25, 0.25], ["Fe", "4e", 0, 0.25, 0.6294], ["In", "4a", 0, 0, 0], ["O", "8h", 0, 0.0105, 0.2498], ["O", "8i", 0.2479, 0.25, 0.0069]], "relaxed_in": "r²SCAN+U (U = 2.5 eV on Fe)", "starting_structure": "a calculated one from the Alexandria database"}, "values": {"sites": {"Mg": {"Vzz_1e21_V_per_m2": 0.43, "asymmetry": 0.65, "isotope": "25Mg", "quadrupole_coupling_size_MHz": 2.07, "highest_NQR_line_MHz": 0.58}, "Fe": {"Vzz_1e21_V_per_m2": -1.86, "asymmetry": 0.82}, "In": {"Vzz_1e21_V_per_m2": -2.28, "asymmetry": 0.33, "Vzz_axis": "towards a neighbouring O", "isotope": "115In", "quadrupole_coupling_size_MHz": 42.7, "highest_NQR_line_MHz": 7.05}, "O1": {"Vzz_1e21_V_per_m2": 4.82, "asymmetry": 0.66, "isotope": "17O", "quadrupole_coupling_size_MHz": 2.98, "highest_NQR_line_MHz": 0.836}, "O2": {"Vzz_1e21_V_per_m2": 4.2, "asymmetry": 0.81, "isotope": "17O", "quadrupole_coupling_size_MHz": 2.6, "highest_NQR_line_MHz": 0.71}}}, "ground_state": {"method": "r²SCAN+U", "program": "dft", "energy_above_hull_meV_per_atom": 54, "magnetic_order": "antiferromagnetic"}, "notes_on_the_results": {"notes": ["By Löwdin's projections, In's p orbital along the axis of Vzz holds 0.45 electrons, and the two across it 0.43 each on average. These counts move charge from anions to cations, so they compare only between sites with like neighbours, and to about 0.03 electron. In our tests an imbalance of under 0.2 electron followed the gradient poorly.", "Where the asymmetry is near 1, Vzz's sign and axis say little."]}, "run_times": {"this_property": ["r²SCAN+U single point with electric field gradients (28 atoms, 108 k-points, spin-polarised): 33 s on 16 vCPUs (AMD EPYC).", "r²SCAN+U single point (28 atoms, 108 k-points, spin-polarised): 43 s on 16 vCPUs (AMD EPYC).", "Together these used 20 vCPU-minutes."]}}